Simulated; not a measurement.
{"series": "A molecule breaks one of a surface atom's bonds (the etchant: Br₂; the proton's relay: none; the surface: Si(110), with one H on each top Si atom; the site: 1; the atom's end groups at first: Br; the kind of bond: one to the solid; the earlier steps' gas: HBr)", "what_changes": "the number of earlier steps on that atom, and where an atom has unlike bonds the one that breaks", "about": "These values are gathered from the members' own records, and the series may have further members that aren't given here. A pair of members is compared in the methods that have both. The methods disagree on it if two put it in opposite orders, each by more than any stated margin, and it's otherwise too close to tell if one is within that margin. Signs are counted likewise. A percentage is null where the mean size is within the margin. Agreement between methods doesn't show that they're right.", "quantities": [{"quantity": "the reaction energy, in eV", "methods_and_checks": [{"for": ["0, (*Si)(*SiH)₂SiBr, bond to *Si (a back bond)", "0, (*Si)(*SiH)₂SiBr, bond to *SiH (a chain bond)", "1, (*Si)(*SiH)SiBr₂, bond to *SiH (a chain bond)"], "about": "Plane-wave PAW DFT on slabs in VASP 6.6.1, with no zero-point terms. A learned potential proposed the structures, r²SCAN+rVV10 converged them, and any other method is a single point on those. Where 17 saddles from the same search were set against experiments, mostly for small molecules on silicon and metals, r²SCAN+rVV10's energy from the gas was off by 0.38 eV on average (70% of their mean size), and too low in 16. Against seven measured activation energies of eliminations from silanes, halodisilanes and germanes in the gas, r²SCAN+rVV10 with zero-point terms was off by 0.18 eV on average (8%), and missed our mark on the changes between like reactions (0.28 eV off, or about 100% of their mean size). On those molecules ωB97M-V (7%) and CCSD(T) (5%) met our marks. The highest step of one atom's removal didn't predict the measured activation energies of eight whole etches of Si and SiO₂, and missed our mark. Three of those, all by halogens or their atoms, had a stage for which no path to a stable product was found, and the other five were off by 0.8 eV on average (about 80%). These checks, and any counts of repeated searches, are from calculations in our DFT code, another code. The quickest 26 of 28 steps that were searched afresh in both codes had the same sort of outcome, though in one a search found only a part of the path. Their r²SCAN+rVV10 barriers and other energies differed by a mean 0.018 eV (under 2%), and by at most 0.05 eV but for two reaction energies (0.13 and 0.28 eV), whose searches probably found different products. The other 2 weren't compared. RPBE has no dispersion term, so can put a state that dispersion binds, as it does a large adsorbed molecule, far too high. The methods' agreement is therefore also counted without it."}, {"for": ["1, (*Si)(*SiH)SiBr₂, bond to *Si (a back bond)"], "about": "Plane-wave PAW DFT on slabs in VASP 6.6.1, with no zero-point terms. A learned potential proposed the structures, r²SCAN+rVV10 converged them, and any other method is a single point on those. Where 17 saddles from the same search were set against experiments, mostly for small molecules on silicon and metals, r²SCAN+rVV10's energy from the gas was off by 0.38 eV on average (70% of their mean size), and too low in 16. Against seven measured activation energies of eliminations from silanes, halodisilanes and germanes in the gas, r²SCAN+rVV10 with zero-point terms was off by 0.18 eV on average (8%), and missed our mark on the changes between like reactions (0.28 eV off, or about 100% of their mean size). On those molecules ωB97M-V (7%) and CCSD(T) (5%) met our marks. The highest step of one atom's removal didn't predict the measured activation energies of eight whole etches of Si and SiO₂, and missed our mark. Three of those, all by halogens or their atoms, had a stage for which no path to a stable product was found, and the other five were off by 0.8 eV on average (about 80%). These checks, and any counts of repeated searches, are from calculations in our DFT code, another code. The quickest 26 of 28 steps that were searched afresh in both codes had the same sort of outcome, though in one a search found only a part of the path. Their r²SCAN+rVV10 barriers and other energies differed by a mean 0.018 eV (under 2%), and by at most 0.05 eV but for two reaction energies (0.13 and 0.28 eV), whose searches probably found different products. The other 2 weren't compared. RPBE has no dispersion term, so can put a state that dispersion binds, as it does a large adsorbed molecule, far too high. The methods' agreement is therefore also counted without it. A value “on a cluster” is a hybrid's on the slab, corrected to the named method on a cluster that is cut from it, and so isn't independent of that hybrid's."}], "agreement": {"margin": 0.03, "all methods but RPBE and ωB97M-V on a cluster": {"on_each_pair's_order": {"agree": 6, "disagree": 0}}, "all methods": {"on_each_pair's_order": {"agree": 6, "disagree": 0}}, "HSE06-D3(BJ) against r²SCAN+rVV10": {"on_each_pair's_order": {"agree": 6, "disagree": 0}, "mean_difference": -0.0325, "mean_absolute_difference_as_percent_of_the_mean_size": 6.4}, "rev-vdW-DF2 against r²SCAN+rVV10": {"on_each_pair's_order": {"agree": 6, "disagree": 0}, "mean_difference": 0.108, "mean_absolute_difference_as_percent_of_the_mean_size": 7.5}, "RPBE against r²SCAN+rVV10": {"on_each_pair's_order": {"agree": 6, "disagree": 0}, "mean_difference": 0.923, "mean_absolute_difference_as_percent_of_the_mean_size": 64.3}}}, {"quantity": "the adsorption energy, in eV"}]}